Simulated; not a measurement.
{"formula": "CoPt4Be", "space_group": "P4/mmm", "property": "electric field gradients and quadrupole couplings", "method": {"name": "r²SCAN", "program": "dft", "known_error": "These runs use the DFT code's usual PAW data, as the ground state did."}, "notes": ["The gradients are for atoms at rest. Vzz is the tensor's principal value of largest size. A coupling is the size of eQVzz/h, for the isotope's tabulated quadrupole moment Q (Stone, IAEA, INDC(NDS)-0833, 2021). A site's number counts its element's sites in the structure's order.", "Spin–orbit coupling is left out, which can move the gradients at and beside Pt. In our tests it moved some heavy elements' by next to nothing, and Bi's in Bi₂Se₃ by over half.", "The gradients are those of the magnetic state, whose order, uneven filling of the orbitals or slight distortion can give a site a gradient or an asymmetry that the structure's symmetry forbids. Where it makes a site's atoms differ, the largest is given. An NQR line leaves out the hyperfine field of that order, which would split it.", "The remaining notes are on the crystal's structure and ground state.", "r²SCAN puts the magnetic metals Cr, Fe and Co too low in energy beside many of their compounds, so one that has been made can seem unstable, most of all where that element is among its competing phases.", "r²SCAN can give a metal moments that are too large, or that the real one lacks, and can choose the wrong order."], "caution": "Some of these results are doubtful; see the notes after them.", "structure": {"cell": {"a": 2.736, "c": 10.685}, "sites": [["Co", "1a", 0, 0, 0], ["Pt", "2g", 0, 0, 0.3649], ["Pt", "2h", 0.5, 0.5, 0.1653], ["Be", "1d", 0.5, 0.5, 0.5]], "relaxed_in": "r²SCAN", "starting_structure": "a guess, made by putting other elements into another crystal's structure, and relaxing or resizing it with learned potentials"}, "values": {"sites": {"Co": {"Vzz_1e21_V_per_m2": -6.63, "asymmetry": 0.0, "isotope": "59Co", "quadrupole_coupling_size_MHz": 67.4, "highest_NQR_line_MHz": 14.4}, "Pt1": {"Vzz_1e21_V_per_m2": 6.15, "asymmetry": 0.0, "Vzz_axis": "along c"}, "Pt2": {"Vzz_1e21_V_per_m2": 6.58, "asymmetry": 0.0, "Vzz_axis": "along c"}, "Be": {"Vzz_1e21_V_per_m2": -0.07, "asymmetry": 0.0, "isotope": "9Be", "quadrupole_coupling_size_MHz": 0.09, "highest_NQR_line_MHz": 0.045}}}, "ground_state": {"method": "r²SCAN", "program": "dft", "energy_above_hull_meV_per_atom": 4, "magnetic_order": "ferromagnetic"}, "notes_on_the_results": {"notes": ["By Löwdin's projections in the DFT code, Pt1's d orbitals hold 8.95 electrons, and dxy + dx²−y² − (dxz + dyz)/2 − dz² is −0.05, with z along the axis of Vzz; Pt2's d orbitals hold 9.01 electrons, and dxy + dx²−y² − (dxz + dyz)/2 − dz² is −0.04, with z along the axis of Vzz. These counts move charge from anions to cations, so they compare only between sites with like neighbours, and to about 0.03 electron. A positive imbalance makes Vzz more positive, but uneven p orbitals, which aren't counted, often outweigh it.", "The gradient at Pt1 and Pt2 is what is left of large parts that cancel.", "At Co and Be, a coarser mesh of k-points may change the gradient by up to a quarter, or by 0.04 × 10²¹ V/m² where it is small.", "We haven't compared a gradient at Pt1 and Pt2 with measurement, so the known error doesn't cover it."]}, "run_times": {"this_property": ["r²SCAN single point with electric field gradients, 2 runs (6 atoms, 4,840 k-points, spin-polarised): 4.4 to 4.7 min each on 4 vCPUs (Intel Xeon).", "r²SCAN search for the lowest filling of the orbitals with electric field gradients (6 atoms, 4,840 k-points, spin-polarised): 5.3 min on 4 vCPUs (Intel Xeon).", "r²SCAN single point with electric field gradients on a coarser k-mesh as a check, 2 runs (6 atoms, 2,312 k-points, spin-polarised): 83 s to 1.7 min each on 4 vCPUs (Intel Xeon).", "r²SCAN search for the lowest filling of the orbitals with electric field gradients on a coarser k-mesh as a check (6 atoms, 2,312 k-points, spin-polarised): 2.8 min on 4 vCPUs (Intel Xeon).", "r²SCAN single point (6 atoms, 1,296 k-points, spin-polarised): 37 s on 4 vCPUs (AMD EPYC).", "Together these used 84 vCPU-minutes."]}}